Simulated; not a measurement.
{"formula": "CuAg5", "space_group": "C2/m", "property": "orbital make-up of the electronic states", "method": {"name": "r²SCAN, with Löwdin's projections of the states", "program": "our DFT code", "known_error": "In our tests on 61 crystals, our DFT code and VASP agreed within 0.05 eV on a centre and 1 point on a share nine times in ten, but another choice of orbitals often changes a share by 10 to 60% of itself, and typically moves a centre by 0.1 eV, or by 0.3 for an early metal's d and 0.7 for a metal's p."}, "notes": ["Our DFT code projects the states on free atoms' orbitals, made orthogonal by Löwdin's method, and our own script averages over energy, so counts and shares are approximate.", "A shell's centre is the mean energy of the middle 80% of its filled states, over all its element's atoms, and its marks are the means around their 10% and 90% points. Its count includes its share of the bonds, so a formally empty shell has one too.", "Energies are from the Fermi level, and states are counted down to −12 eV. A shell may have gaps between its marks, so its centre is a mean and needn't be a level. Weight in a distant band can pull a mark far out, and the centre too.", "Densities of states are of both spins, and are converged to about 5%, except beside narrow peaks and in dips. Those at the Fermi level are averaged over about 0.1 eV, so beside a steep edge they take in its tail."], "caution": "Some of these results are doubtful; see the notes after them.", "structure": {"cell": {"a": 9.508, "b": 2.871, "c": 7.891, "beta": 114.25}, "sites": [["Cu", "2a", 0, 0, 0], ["Ag", "2c", 0, 0, 0.5], ["Ag", "4i", 0.3327, 0, 0.6794], ["Ag", "4i", 0.3423, 0, 0.1584]], "relaxed_in": "r²SCAN", "starting_structure": "a calculated one from the Open Quantum Materials Database"}, "values": {"filled_shells": {"Cu 3d": {"electrons_per_atom": 9.8, "centre_eV": -2.42, "lower_mark_eV": -3.8, "upper_mark_eV": -2.0}, "Ag 4d": {"electrons_per_atom": 9.9, "centre_eV": -4.85, "lower_mark_eV": -6.2, "upper_mark_eV": -3.4}}, "states_at_the_fermi_level_per_eV_per_atom": 0.27, "mean_states_per_eV_per_atom_in_ranges_from_the_fermi_level": {"−1.5 to 0 eV": 0.25, "−0.3 to 0 eV": 0.25, "0 to 0.3 eV": 0.26, "0 to 1.5 eV": 0.26}, "shares_at_the_fermi_level_percent": {"Ag 4d": 13, "Cu 3d": 5, "the rest": 82}, "states_at_the_fermi_level_per_eV_per_atom_of_its_element": {"Cu 3d": 0.08, "Ag 4d": 0.04}}, "ground_state": {"method": "r²SCAN", "program": "our DFT code", "energy_above_hull_meV_per_atom": 56, "magnetic_order": "none"}, "notes_on_the_results": {"notes": ["Within 1.5 eV of the Fermi level the density of states, per eV and atom and averaged over about 0.1 eV, is highest (0.27) at +0.65 eV. Within 1.5 eV of the Fermi level it is lowest (0.24) at +1.05 eV.", "The rest of the states lies in shells that aren't named, such as most elements' outer s, or in no orbital, as between the atoms. At the Fermi level it is so large that the named shells are a poor description. Most metals' empty p shells aren't projected on, so their neighbours' counts and shares take in part of that weight.", "The remaining notes are on the crystal's structure and ground state.", "Another structure of this formula, one from OQMD in space group P4/mmm, lies 12 meV per atom below the crystal."]}, "run_times": {"this_property": ["Our DFT code, r²SCAN single point with density of states (6 atoms, 13×13×13 k-mesh, 25×25×25 k-mesh for the density of states): 3.1 min on 16 vCPUs (Intel Xeon)."]}}